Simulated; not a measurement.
{"step": "Ni(tmeda)Cl2* → Ni(CH3N(CH2)CH2CH2N(CH3)CH3)Cl2* + H*", "covered_by": "H*, 4 in the cell, or 2.6 a nm²", "abbreviations": {"tmeda": "tetramethylethylenediamine, C6H16N2"}, "face": "NiSi(111)", "about": "Part of a network of reactions for the thermal atomic layer deposition of NiSi on itself. The slab was cut from the crystal at rev-vdW-DF2's lattice (a = 5.156, b = 3.364, c = 5.600 Å), and is 8.2 Å thick, with its lowest 57% of atoms held and Ni and Si outermost. In rev-vdW-DF2 it had the lowest surface energy, by only 1 to 3%, of 39 endings of 9 low-index faces that aren't polar, each in its smallest cell, at chemical potentials midway between those of the film's equilibria with its two neighbouring solids. In rev-vdW-DF2's tests of this slab with Cl, CO and an adatom, a finer k-mesh than the energies' moved an energy of adsorption by up to 0.01 eV (0.8%), a wider cell (where the site was the same) by 0.009 eV (0.7%), and more held layers by 0.03 eV (2.3%), where the percentages are of those energies' mean size.", "method": "Plane-wave PAW DFT in our DFT code. rev-vdW-DF2 made the structures and vibrations, from starts that learned potentials proposed, and r²SCAN+rVV10, optB88-vdW and RPBE are single points on those structures. optB88-vdW is close kin to rev-vdW-DF2, so their agreement shows little. RPBE has no dispersion, so it binds large fragments too weakly, to the slab and to each other. A star marks what is adsorbed. Energies are electronic, with no zero-point energy unless they say so. PET-MAD ran with D3 dispersion. The slab is Ni56Si64, with its lowest 68 atoms held, in a cell of 1.54 nm² by 27.5 Å, with a dipole correction. Its k-mesh is 2×2 shifted for structures and 3×3 shifted for energies, which are extrapolated from a Gaussian smearing of 0.2 eV. Each energy had a search for lower electronic states. rev-vdW-DF2's also tested for a magnet, and the other methods have spin only where it found one. In a bond or a structure the slab's atoms are marked (s) and the layer's (l), and z is from the slab's highest atom under the layer alone. Atoms count as bonded within 1.22 times the sum of their covalent radii plus 0.1 Å, and hollows of different stacking aren't told apart. Wavenumbers are with the slab held still, so by the reduced mass the stretch of a bond to one of its atoms is too low, by up to about half where that atom is much the lighter. The layer is held still too, so the stretch of a heavy atom's bond to one of its light atoms can be several times too low. The layer's copies are spectators, and whatever the equation names is added to them. Every structure has that same count, which stay whole on the slab but are arranged anew, and its energy is taken against the layer alone, as its own search arranged it, which needn't be the lowest way. What is added can squeeze the spectators into the rest of a small cell, which can cost more than on a wide face at this coverage. Only a metal atom that is added, bare or in a complex, may bond to spectators, and not if one of its ligands is their like. Any other bond to one counts as another species, and so as another step. Whether such a layer would form, or last at a process's temperature, isn't tested here. Each reactant and product is at its lowest found, in a cell of its own with the whole layer. But Ni(tmeda)Cl2* was sought by landing the free molecule, so a lower form may lie behind a barrier. A path may pass through such a form, and the values still count from the given one.", "the_layer_alone_in_rev-vdW-DF2": {"copies_by_their_bonds": {"H to 1 Si": 4}}, "search": "The learned potential PET-MAD began 18 scans and 40 guesses with the bonds half made, tried tops in 112 further arrangements of the spectators, and refined the lowest. DFT tried 4 of its lowest paths, and a lower one may exist. Moves between sites, of the spectators too, are taken to be faster than the step.", "known_errors": ["Against 15 barriers of small molecules on Ru, Rh, Ir and NiAl, derived from measurements (three are those of functionals that match molecular beams, one of them RPBE), the mean absolute error was 0.41 eV (46% of the mean size) in rev-vdW-DF2, 0.50 (55%) in r²SCAN+rVV10, 0.35 (39%) in optB88-vdW and 0.16 (18%) in RPBE. On average rev-vdW-DF2 put the 7 from the gas 0.56 eV (77%) too low, the 5 splittings on the surface 0.29 eV (31%) too low and the 3 recombinations 0.28 eV (22%) too high. In rev-vdW-DF2, 29 differences between them of over 0.2 eV (0.87 on average) were 58% off, and 86% had the right sign. So rev-vdW-DF2 missed our pass mark (0.2 eV and 25%, with differences under 50% off and 85% right in sign). RPBE met it. Trends between faces are barely tested. No measured case had a halogen, a precursor or a large ligand, or was on Mo or a silicide.", "In all 26 whole reactions that were checked against tabulated enthalpies (of metal halides, carbonyls and RuO₄), all four methods put the way from the gaseous precursor to the film too far uphill, by a mean 1.6 to 1.9 eV a molecule (47% to 57% of the mean size). Their spread doesn't show this error, and how it's shared among the steps is unknown.", "That check is of clean faces. Among spectators only two values were checked, water's binding among O on Ru and CO's barrier to burning among O on Rh (with 0.44 of a layer, against the measured 0.5), and the mean absolute error was 0.18 eV (20% of the mean size) in rev-vdW-DF2, 0.33 (37%) in r²SCAN+rVV10, 0.18 (21%) in optB88-vdW and 0.27 (30%) in RPBE. These are too few for a pass.", "A lower arrangement may exist. A fragment that is no step's reactant has seldom had such a start.", "Of 161 random states and tops on covered faces, a search twice as long from another seed found one lower by over 0.1 eV for 29 (18%), by 1.12 eV at most, and only a higher one for 25. It found one for 1 of the 2 that had none.", "In 14 random cases with no spin in the narrower cells, VASP's r²SCAN+rVV10 gave the saddles' heights over their two ends within 0.008 eV of this program's on average (1.0% of their mean size), and 0.04 eV at worst."], "outcome": "On the lowest proposed path DFT couldn't converge this step's saddle, so the barrier is only an estimate, which may be too high or too low. The top is no stationary point: DFT relaxed it with its reacting coordinates held where PET-MAD's path was highest, and with springs on any other bond within the adsorbate that was about to part. Its distances from the slab were held too, as a first relaxation slid away from that point or was otherwise unsound. ", "top_above_the_reactants_eV": {"clean": {"r²SCAN+rVV10": 1.73, "optB88-vdW": 1.75, "RPBE": 1.93}}, "top_above_the_free_molecule_eV": {"clean": {"optB88-vdW": -0.61, "RPBE": 1.44}}, "in_rev-vdW-DF2": {"apart": {"Ni(tmeda)Cl2*": "Cl to 1 Si (×2)", "H*": "H to 1 Si"}, "at_the_top": {"bonds_to_the_slab_Å": {"Ni1–Si(s)": [2.22], "Ni1–Ni(s)": [2.51], "H25–Ni(s)": [1.54], "H25–Si(s)": [1.8], "Cl26–Si(s)": [2.35], "Cl27–Si(s)": [2.22]}, "own_bonds_Å": {"Ni1–N6": 2.11, "C2–N6": 1.48, "N6–C7": 1.49, "N6–C11": 1.49, "C11–C14": 1.52, "C14–N17": 1.47, "N17–C18": 1.45, "N17–C22": 1.32, "Ni1–Cl26": 2.34, "Ni1–Cl27": 2.39}, "bader_charge_e": -0.91, "bader_charges_e": {"Ni1": 0.26, "C2": 0.28, "N6": -0.92, "C7": 0.29, "C11": 0.31, "C14": 0.32, "N17": -1.11, "C18": 0.34, "C22": 0.5, "Cl26": -0.64, "Cl27": -0.71}, "work_function_eV": {"the_layer_alone": 4.91, "with_it": 3.23}, "moment_of_the_cell_μB": 0.15, "wavenumbers_cm-1": "39 41 54 69 70 83 96 99 103 117 134 145 151 165 205 214 221 233 251 259 275 306 321 324 352 374 456 469 491 568 592 658 758 769 786 896 945 969 1000 1025 1070 1074 1084 1097 1137 1155 1205 1239 1269 1312 1348 1366 1384 1391 1408 1411 1416 1421 1426 1434 1436 1445 1454 1465 1529 1656 2866 2878 2888 2894 2919 2988 2994 3005 3011 3026 3045 3050 3055 3072 3179", "to_the_nearest_spectators_Å": ["H3–H(l) 2.20", "H23–H(l) 2.44", "Ni1–H(l) 2.67"]}}, "notes": ["Each method takes the free molecule at its own lowest spin, with 0 unpaired electrons in rev-vdW-DF2, but 2 in r²SCAN+rVV10 and 2 in RPBE. On the surface they all began from rev-vdW-DF2's spin, so one that favours another may bind it too weakly, by up to several tenths of an eV.", "Ni(tmeda)Cl2* is bound differently on the clean face (Ni to 1 Si; Cl to 1 Si (×2)), so the two faces' values are of unlike states.", "The two faces' tops are bound in unlike ways, so their difference includes a change of path."], "doubts": ["Some of these results are doubtful; see the notes after them."], "notes_on_the_results": {"doubts": ["In rev-vdW-DF2 1 of 5 starts of Ni(tmeda)Cl2* didn't stay as they were. The lowest of those became Ni(tmeda)* + 2 Cl*, 1.61 eV below the given state, which may be short-lived.", "On PET-MAD 17 of 112 starts of Ni(tmeda)Cl2* on the clean face broke up, so it may split as it lands. Its state is only the lowest that stayed whole."]}, "run_times": ["a search for a fragment's layers with the learned potential PET-MAD (157 atoms): 5,716 s on 16 vCPUs (Intel Xeon).", "anneals by molecular dynamics, and relaxations with a learned potential, and not DFT (124 atoms): 100 s on one shared H100.", "relaxations with a learned potential, and not DFT (124 atoms): 1 s on one shared H100.", "rev-vdW-DF2 relaxation of a slab in our DFT code, 4 runs (124 atoms): 77 to 171 s each on 16 vCPUs (AMD EPYC, Intel Xeon).", "rev-vdW-DF2 single point on a slab in our DFT code, with a search for lower electronic states, 3 runs (124 atoms): 57 to 465 s each on 16 vCPUs (AMD EPYC, Intel Xeon).", "a search for a fragment's poses with the learned potential PET-MAD (147 atoms): 1,884 s on 16 vCPUs (AMD EPYC).", "a search for a step's saddles with the learned potential PET-MAD, 2 runs (147 to 151 atoms): 3,612 to 4,805 s each on 16 vCPUs (AMD EPYC, Intel Xeon).", "a search for a fragment's poses among spectators with the learned potential PET-MAD (151 atoms): 620 s on 16 vCPUs (AMD EPYC).", "rev-vdW-DF2 search for a saddle and its ends in our DFT code, with the learned potential PET-MAD choosing the steps, 2 runs (151 atoms): 9,810 to 14,662 s each on 16 vCPUs (AMD EPYC, Intel Xeon).", "r²SCAN+rVV10 single point on a slab in our DFT code, with a search for lower electronic states (124 atoms): 301 s on 16 vCPUs (Intel Xeon).", "optB88-vdW single point on a slab in our DFT code, with a search for lower electronic states (124 atoms): 85 s on 16 vCPUs (AMD EPYC).", "RPBE single point on a slab in our DFT code, with a search for lower electronic states (124 atoms): 105 s on 16 vCPUs (Intel Xeon).", "rev-vdW-DF2 relaxation of a held top in our DFT code, with the learned potential PET-MAD choosing the steps (151 atoms): 910 s on 16 vCPUs (Intel Xeon).", "rev-vdW-DF2 single point on a slab in our DFT code, with a search for lower electronic states (151 atoms): 273 s on 32 vCPUs (AMD EPYC).", "r²SCAN+rVV10 single point on a slab in our DFT code, with a search for lower electronic states (151 atoms): 352 s on 32 vCPUs (AMD EPYC).", "optB88-vdW single point on a slab in our DFT code, with a search for lower electronic states (151 atoms): 251 s on 32 vCPUs (AMD EPYC).", "RPBE single point on a slab in our DFT code, with a search for lower electronic states (151 atoms): 217 s on 32 vCPUs (AMD EPYC).", "rev-vdW-DF2 force constants of an adsorbate by finite differences in our DFT code, 5 runs (151 atoms): 1,787 to 6,688 s each on 16 vCPUs (AMD EPYC, Intel Xeon)."]}